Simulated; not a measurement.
{"material": "amorphous SiO₂/largely crystalline HfO₂ with an oxide layer of 50% Ba and 50% Y", "family": "dipole layers between amorphous silica and largely crystalline hafnia", "design": {"dopant": "Y", "codopant": "Ba", "share": 50}, "added_cations_1e14_per_cm2": {"Ba": 3.63, "Y": 3.63}, "method": "Learned potentials made this structure. NEP89 quenched the two films, and PET-MAD relaxed them, and then, with every mass set to 25 u, melted the middle of the stack at 5000 K, held it at 3200 K for 4.5 ps, cooled it to 1400 K in 9 ps and then to 100 K, and relaxed it. r²SCAN at 500 eV (PAW, Γ point, dipole correction) then relaxed it for up to 12 steps, towards 0.12 eV/Å. Atoms tagged 0 stayed where the potentials put them, and those tagged 2 moved as one body. The undoped stacks' and crystalline oxides' values were calculated beforehand in the DFT code, with the same PAW files. A threshold shift is the vacuum step of a blank, which is the same stack with a layer of HfO₂, less this stack's.", "check_against_measurements": "This method missed its check: for six elements, differences between mean shifts were 0.32 V off, where 0.25 was allowed and predicting no change gives 0.44. That supports a large change's direction, and not its size. The other quantities are unchecked. No measured shift was compared for Ba. Measured with Y alone, in other stacks: −0.14 V for 0.1 nm of its oxide, and −0.22 V for 0.7 nm (Zheng et al., IEEE Transactions on Electron Devices, 2022).", "limits": "There is no silicon channel, gate metal or fixed charge, and the layer was put at the interface by hand. The potentials have no explicit long-range electrostatics. PET-MAD's energies favour large dipoles more than r²SCAN's do, so it probably exaggerates differences between layers. The slab's free faces can set its gap. The melt's height is fixed by an assumed volume for each oxide, which the added thickness mostly repeats.", "note": "This is one small glass. Its step scatters from glass to glass by 0.6 to 1.2 V, depending on the layer, so only the mean of many is a prediction. A state's shares are as the DFT code divides it among the atoms, and another division would give other shares.", "zero_of_the_shifts": "The blank only adds HfO₂ to HfO₂, which should shift nothing, yet its vacuum step lies 0.26 ± 0.05 V from that of the stack with no layer, for an unknown cause. So the zero of these shifts is unsure by about that much, and those from the blank were mostly more negative than the measured ones.", "threshold_shift_of_all_cells_V": {"mean": -1.091, "standard_error": 0.063, "cells": 128, "mean_from_the_stack_with_no_layer": -0.827}, "r2SCAN": {"vacuum_step_hafnia_less_silica_eV": -0.67, "slab_gap_eV": 4.469, "highest_filled_state_shares": {"O": 0.95, "Si": 0.0, "Hf": 0.04, "Y": 0.0, "Ba": 0.0}, "lowest_empty_state_shares": {"O": 0.63, "Si": 0.22, "Hf": 0.05, "Y": 0.04, "Ba": 0.05}, "threshold_shift_V": -0.956, "largest_force_left_eV_per_angstrom": 0.082, "dopants": {"Ba": {"effective_coordination_number": 5.53, "oxygen_bond_angstrom": 2.716, "share_of_its_oxygens_on_Si": 0.67, "share_of_its_oxygens_on_Hf": 0.33}, "Y": {"effective_coordination_number": 5.4, "oxygen_bond_angstrom": 2.285, "share_of_its_oxygens_on_Si": 0.68, "share_of_its_oxygens_on_Hf": 0.32}}, "Si_O_Si_bridges": 40, "oxygens_on_one_Si": 16, "O_O_bonds": 0}, "structure_from_the_learned_potentials": {"cell_angstrom": [10.5, 10.5, 29.0], "elements": "O Si O O O O O O O O O O O Si Si Si O O Si Si O O O O Si Si O Si Si O Si O Si O O O O Si O Si Si O O O Si O O O O O Si O O O O O O O Si O Si O Si O O Si Si Si Si O O O O Hf O O O Hf O O O Hf O O Hf O O Hf Hf O O Hf O O O O Hf O O O O Hf Hf O Hf O Hf Hf O Hf O O O Hf O O Hf O O Hf O O O Hf Hf O Hf O O O O Hf Hf O O Hf O O O O O Hf O O O Y O O O Ba O O O O Y O Ba Y Y O Ba Ba", "tags": "100110001110111100110010000011100110110001111101011010011110000111001100121121222111221122211111122121222221211212221121221121112212211221112221111111111111111111", "positions_angstrom": [[5.406, 9.639, 10.322], [8.002, 7.991, 5.959], [7.133, 3.147, 7.33], [7.832, 6.696, 9.451], [2.783, 6.251, 10.933], [8.863, 3.274, 5.422], [6.727, 7.056, 5.572], [1.797, 2.548, 8.409], [0.821, 7.907, 11.53], [6.636, 4.914, 12.6], [2.91, 8.642, 10.025], [3.029, 1.208, 6.495], [9.039, 8.115, 12.769], [6.137, 10.128, 11.694], [0.089, 3.704, 11.949], [2.435, 7.806, 11.314], [7.755, 9.486, 5.297], [6.931, 1.698, 5.073], [7.683, 4.296, 11.572], [5.777, 10.39, 16.639], [6.109, 5.636, 7.705], [7.339, 0.576, 7.433], [0.56, 3.476, 10.388], [2.779, 5.827, 8.311], [5.842, 5.8, 6.118], [6.678, 1.872, 8.2], [9.803, 2.257, 7.878], [6.895, 0.259, 5.875], [3.921, 9.849, 9.66], [3.562, 5.366, 13.868], [2.529, 4.1, 13.778], [10.271, 7.116, 8.09], [10.006, 3.238, 6.559], [10.314, 2.312, 12.745], [3.196, 2.77, 13.133], [5.298, 10.439, 5.877], [7.082, 4.464, 10.056], [8.208, 1.447, 10.747], [10.113, 4.796, 7.005], [2.876, 5.554, 6.711], [8.895, 7.682, 8.748], [7.004, 1.829, 9.726], [9.268, 4.7, 11.888], [3.265, 0.706, 10.195], [9.89, 8.765, 11.559], [8.917, 0.54, 14.298], [8.03, 8.326, 7.544], [3.94, 4.061, 9.972], [1.516, 6.285, 6.126], [7.724, 0.051, 11.398], [10.262, 0.768, 13.365], [4.183, 9.732, 8.042], [10.366, 10.255, 12.079], [0.881, 2.665, 5.91], [4.234, 6.1, 5.987], [9.349, 8.653, 10.005], [4.569, 9.415, 19.459], [3.202, 8.132, 12.696], [3.624, 5.586, 9.711], [3.01, 3.944, 6.517], [10.464, 6.344, 6.666], [6.355, 4.455, 5.303], [4.367, 0.51, 7.08], [1.235, 4.528, 12.755], [9.698, 1.435, 10.102], [6.527, 5.778, 9.255], [2.219, 2.569, 6.829], [7.271, 3.165, 5.717], [0.279, 2.388, 9.199], [5.14, 6.342, 9.939], [9.401, 7.14, 5.66], [5.075, 1.674, 7.983], [6.124, 7.156, 14.683], [9.224, 9.846, 23.499], [3.362, 2.414, 17.414], [2.262, 7.369, 18.296], [5.724, 8.383, 22.106], [5.755, 5.99, 19.763], [2.224, 0.606, 21.919], [2.225, 3.131, 22.107], [7.475, 0.64, 23.875], [7.644, 8.333, 18.469], [3.979, 6.87, 20.354], [5.97, 0.524, 15.188], [7.474, 7.264, 22.395], [3.973, 5.891, 23.867], [7.472, 1.812, 20.216], [8.143, 3.3, 17.882], [2.225, 9.848, 23.5], [3.976, 8.698, 23.927], [9.222, 0.6, 21.916], [5.722, 0.369, 19.91], [2.079, 0.132, 18.993], [9.754, 4.239, 18.662], [0.758, 2.058, 17.332], [7.443, 9.773, 19.836], [9.096, 5.704, 19.814], [3.975, 0.64, 23.87], [2.225, 8.381, 22.108], [9.65, 9.464, 18.467], [5.725, 5.857, 21.914], [2.306, 5.911, 19.696], [3.974, 2.015, 22.4], [9.224, 3.126, 22.111], [5.725, 4.6, 23.496], [7.471, 3.45, 23.925], [3.973, 7.267, 22.397], [0.578, 4.094, 16.846], [7.473, 8.698, 23.922], [0.195, 7.841, 17.371], [4.249, 1.984, 20.041], [0.476, 3.447, 23.925], [6.014, 7.15, 18.184], [5.725, 9.849, 23.499], [9.226, 8.377, 22.107], [0.472, 5.888, 23.875], [9.113, 0.623, 19.707], [7.04, 9.357, 16.81], [9.228, 5.85, 21.915], [3.061, 9.233, 18.15], [2.219, 5.855, 21.917], [3.975, 3.45, 23.925], [0.264, 1.816, 20.206], [1.902, 2.053, 18.935], [0.474, 7.261, 22.401], [9.004, 6.884, 18.181], [4.904, 2.941, 18.291], [8.712, 1.4, 17.872], [0.475, 8.697, 23.927], [7.474, 5.891, 23.867], [4.343, 9.583, 16.615], [2.224, 4.599, 23.499], [7.473, 2.013, 22.401], [1.794, 4.271, 18.657], [7.532, 7.086, 20.298], [0.475, 2.012, 22.4], [5.724, 3.132, 22.105], [1.788, 3.941, 15.22], [0.452, 6.616, 20.185], [1.461, 9.308, 16.723], [5.727, 0.606, 21.918], [9.225, 4.598, 23.499], [0.472, 0.638, 23.871], [5.783, 0.958, 17.907], [5.398, 0.94, 12.288], [10.262, 0.283, 16.353], [6.169, 8.886, 12.714], [0.632, 6.1, 16.5], [7.86, 2.659, 11.81], [7.172, 2.654, 14.463], [7.278, 4.6, 19.389], [9.588, 8.464, 15.799], [4.388, 4.822, 18.831], [9.174, 3.673, 16.194], [4.112, 2.352, 11.178], [0.951, 0.556, 14.422], [4.535, 6.074, 16.325], [7.635, 8.801, 14.474], [5.184, 6.742, 12.855], [6.338, 3.527, 16.953], [0.574, 6.883, 14.018], [3.467, 0.094, 14.175]]}, "structure_after_r2SCAN": {"cell_angstrom": [10.5, 10.5, 29.0], "elements": "O Si O O O O O O O O O O O Si Si Si O O Si Si O O O O Si Si O Si Si O Si O Si O O O O Si O Si Si O O O Si O O O O O Si O O O O O O O Si O Si O Si O O Si Si Si Si O O O O Hf O O O Hf O O O Hf O O Hf O O Hf Hf O O Hf O O O O Hf O O O O Hf Hf O Hf O Hf Hf O Hf O O O Hf O O Hf O O Hf O O O Hf Hf O Hf O O O O Hf Hf O O Hf O O O O O Hf O O O Y O O O Ba O O O O Y O Ba Y Y O Ba Ba", "tags": "100110001110111100110010000011100110110001111101011010011110000111001100121121222111221122211111122121222221211212221121221121112212211221112221111111111111111111", "positions_angstrom": [[5.475, 9.548, 10.249], [8.002, 7.991, 5.959], [7.133, 3.147, 7.33], [7.824, 6.712, 9.458], [2.813, 6.084, 10.908], [8.863, 3.274, 5.422], [6.727, 7.056, 5.572], [1.797, 2.548, 8.409], [0.891, 7.754, 11.451], [6.672, 4.703, 12.535], [3.003, 8.489, 9.989], [3.029, 1.208, 6.495], [9.122, 7.96, 12.664], [6.242, 9.961, 11.626], [0.143, 3.518, 11.979], [2.505, 7.65, 11.27], [7.755, 9.486, 5.297], [6.931, 1.698, 5.073], [7.791, 4.175, 11.545], [5.963, 9.923, 16.496], [6.109, 5.636, 7.705], [7.339, 0.576, 7.433], [0.514, 3.362, 10.396], [2.779, 5.827, 8.311], [5.842, 5.8, 6.118], [6.678, 1.872, 8.2], [9.803, 2.257, 7.878], [6.895, 0.259, 5.875], [3.962, 9.745, 9.659], [3.702, 5.122, 13.729], [2.699, 3.839, 13.676], [10.271, 7.116, 8.09], [10.006, 3.238, 6.559], [10.382, 2.117, 12.757], [3.374, 2.555, 12.963], [5.298, 10.439, 5.877], [7.249, 4.414, 10.003], [8.278, 1.31, 10.662], [10.113, 4.796, 7.005], [2.876, 5.554, 6.711], [8.895, 7.682, 8.748], [7.01, 1.753, 9.722], [9.356, 4.576, 11.995], [3.305, 0.583, 10.235], [9.989, 8.642, 11.496], [9.081, 0.221, 14.232], [8.03, 8.326, 7.544], [4.001, 3.934, 9.842], [1.516, 6.285, 6.126], [7.812, -0.085, 11.306], [10.401, 0.551, 13.315], [4.183, 9.732, 8.042], [10.49, 10.118, 11.981], [0.881, 2.665, 5.91], [4.234, 6.1, 5.987], [9.407, 8.632, 9.966], [4.821, 8.886, 19.168], [3.296, 7.969, 12.633], [3.66, 5.465, 9.675], [3.01, 3.944, 6.517], [10.464, 6.344, 6.666], [6.355, 4.455, 5.303], [4.367, 0.51, 7.08], [1.351, 4.276, 12.74], [9.759, 1.262, 10.007], [6.578, 5.719, 9.253], [2.219, 2.569, 6.829], [7.271, 3.165, 5.717], [0.296, 2.311, 9.179], [5.185, 6.206, 9.977], [9.401, 7.14, 5.66], [5.075, 1.674, 7.983], [6.236, 6.894, 14.549], [9.416, 9.273, 23.318], [3.569, 1.875, 17.22], [2.452, 6.835, 18.098], [5.916, 7.81, 21.924], [5.951, 5.449, 19.588], [2.416, 0.033, 21.738], [2.417, 2.558, 21.926], [7.667, 0.067, 23.694], [7.825, 7.796, 18.314], [4.18, 6.354, 20.166], [6.25, 0.016, 15.037], [7.665, 6.691, 22.214], [4.164, 5.317, 23.685], [7.665, 1.272, 20.031], [8.326, 2.756, 17.736], [2.416, 9.275, 23.319], [4.167, 8.125, 23.745], [9.414, 0.027, 21.735], [5.926, -0.161, 19.73], [2.294, -0.388, 18.791], [9.943, 3.716, 18.474], [0.969, 1.573, 17.17], [7.63, 9.234, 19.683], [9.295, 5.179, 19.63], [4.166, 0.067, 23.689], [2.416, 7.808, 21.927], [9.863, 8.92, 18.356], [5.917, 5.284, 21.733], [2.507, 5.394, 19.521], [4.166, 1.442, 22.218], [9.416, 2.553, 21.929], [5.916, 4.027, 23.314], [7.663, 2.877, 23.744], [4.165, 6.694, 22.216], [0.745, 3.599, 16.691], [7.665, 8.125, 23.741], [0.375, 7.338, 17.218], [4.43, 1.446, 19.867], [0.667, 2.874, 23.744], [6.232, 6.583, 17.996], [5.917, 9.276, 23.318], [9.418, 7.804, 21.926], [0.663, 5.315, 23.694], [9.309, 0.058, 19.547], [7.186, 8.867, 16.713], [9.42, 5.277, 21.733], [3.244, 8.717, 17.934], [2.41, 5.282, 21.735], [4.167, 2.876, 23.744], [0.457, 1.258, 20.027], [2.086, 1.54, 18.781], [0.666, 6.688, 22.219], [9.19, 6.361, 18.01], [5.078, 2.419, 18.123], [8.941, 0.861, 17.72], [0.667, 8.124, 23.746], [7.666, 5.318, 23.686], [4.497, 9.208, 16.415], [2.416, 4.026, 23.317], [7.665, 1.44, 22.22], [1.974, 3.736, 18.526], [7.726, 6.55, 20.119], [0.666, 1.439, 22.218], [5.916, 2.559, 21.924], [2.078, 3.542, 15.141], [0.648, 6.099, 20.0], [1.646, 8.785, 16.517], [5.919, 0.033, 21.737], [9.416, 4.025, 23.318], [0.664, 0.065, 23.69], [6.021, 0.498, 17.743], [5.546, 0.778, 12.259], [10.448, -0.195, 16.223], [6.268, 8.682, 12.587], [0.714, 5.603, 16.315], [8.018, 2.54, 11.713], [7.318, 2.237, 14.335], [7.486, 4.071, 19.233], [9.717, 8.045, 15.686], [4.571, 4.302, 18.66], [9.35, 3.129, 16.039], [4.33, 2.217, 11.063], [1.113, 0.294, 14.327], [4.772, 5.544, 16.151], [7.71, 8.545, 14.381], [5.241, 6.561, 12.749], [6.522, 3.04, 16.791], [0.502, 6.561, 13.868], [3.612, -0.154, 14.062]]}, "run_times": ["melt and quench of 2 cells with the learned potential PET-MAD, 64 runs (162 atoms): 2,029 to 4,530 s each on 4 vCPUs (AMD EPYC, Intel Xeon).", "r²SCAN relaxation, 128 runs (162 atoms): 105 to 1,453 s each on 16 vCPUs (AMD EPYC, Intel Xeon).", "HSE06 single point, 4 runs (162 atoms): 361 to 460 s each on 16 vCPUs (AMD EPYC)."]}